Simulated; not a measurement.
{"formula": "C8N2F4", "space_group": "P2_12_12_1", "property": "refractive index and optical absorption", "method": {"name": "r²SCAN+rVV10 by independent particles, moved to HSE06's gap, without excitons, local fields, phonons or spin–orbit coupling", "program": "dft", "known_error": "In our tests on three crystals of molecules or rare-gas atoms the refractive index was 6 to 9% too high, partly because their relaxed cells are denser than the measured ones."}, "notes": ["Local fields, which are strong in a molecule or a molecular ion, would lower the index most along its bonds, and can halve the birefringence.", "The onsets rest on HSE06's gap, which is too narrow in such crystals, and leave out excitons, which lower a real edge and so take back much of that error, or reverse it. In our two tests, that gap lay 0.3 and 0.4 eV above the measured edge of absorption.", "Coordinates of k are in the reciprocal axes of the conventional cell.", "The remaining notes are on the crystal's structure and ground state.", "In a crystal of molecules, the gap in r²SCAN+rVV10 was typically 35 to 45% narrower than by G₀W₀ in our tests."], "values": {"refractive_index_at_long_wavelengths": 1.78, "electronic_permittivity": 3.17, "refractive_index_at_589_nm": 1.85, "refractive_index_at_589_nm_by_polarisation": {"along a": 1.96, "along b": 1.82, "along c": 1.76}, "birefringence_at_long_wavelengths": 0.178, "birefringence_at_589_nm": 0.207, "abbe_number": 15, "onset_of_direct_absorption_at_1_per_μm_eV": 4.21, "onset_above_band_gap_eV": 0.0, "onset_of_direct_absorption_at_10_per_μm_eV": 4.23, "direct_absorption_at_589_nm_per_μm": 0, "efficiency_of_an_ideal_solar_cell_0.5_μm_thick_by_direct_absorption_percent": 0.0}, "structure": {"cell": {"a": 5.485, "b": 10.417, "c": 12.279}, "sites": [["C", "4a", 0.0894, 0.1189, 0.1252], ["C", "4a", 0.0896, 0.0089, 0.0573], ["C", "4a", 0.0945, 0.4187, 0.4309], ["C", "4a", 0.0931, 0.6341, 0.2978], ["C", "4a", 0.2247, 0.0076, 0.4785], ["C", "4a", 0.225, 0.4577, 0.7861], ["C", "4a", 0.2242, 0.565, 0.8527], ["C", "4a", 0.2253, 0.7877, 0.6147], ["N", "4a", 0.0665, 0.0191, 0.4172], ["N", "4a", 0.067, 0.7151, 0.6063], ["F", "4a", 0.0523, 0.4418, 0.7127], ["F", "4a", 0.0502, 0.6518, 0.8429], ["F", "4a", 0.1009, 0.3155, 0.4931], ["F", "4a", 0.0965, 0.7362, 0.234]], "relaxed_in": "r²SCAN+rVV10", "starting_structure": "a measured one from the Crystallography Open Database"}, "ground_state": {"method": "r²SCAN+rVV10", "program": "dft", "energy_above_hull_meV_per_atom": 406, "magnetic_order": "none"}, "notes_on_the_results": {"notes": ["Every transition is moved up by 0.82 eV, which makes the least direct gap 4.21 eV, as in HSE06. That is also its band gap.", "The transition across r²SCAN+rVV10's least direct gap, at a point near k = (0.48, 0, 0), is weak: its Kane energy 2|p|²/m is 0.85 eV, as a mean over polarisations (1.8 along a, 0.19 along b and 0.55 along c). Several states lie at each end, and the Kane energy is summed over those at one end. The first transition at that point whose mean Kane energy is 1 eV or more lies 0.09 eV higher. But absorption is strong just above that gap, so the transition across the least direct gap doesn't describe the edge.", "Up to 11 eV, the mean ε₂, smoothed by 0.1 eV, has 6 peaks, of which the lowest in energy and the most prominent are 8.0 at 4.8 eV, 6.2 at 5.8 eV, 3.5 at 8.6 eV and 3.8 at 9.1 eV.", "The remaining notes are on the crystal's structure and ground state.", "Its volume ends 6% smaller than in the measured structure from which it began. The calculation leaves out thermal and zero-point expansion."]}, "run_times": {"this_property": ["HSE06 single point with band energies (56 atoms, 8 k-points, bands at 6 k-points): 38 s on 32 vCPUs (AMD EPYC).", "r²SCAN+rVV10 single point with independent-particle optics (56 atoms, 45 k-points, 295 bands, k·p interpolation between the k-points): 1.9 min on 16 vCPUs (Intel Xeon).", "r²SCAN+rVV10 single point with independent-particle optics (56 atoms, 45 k-points, 1 k-point for the optics, 84 empty bands): 75 s on 16 vCPUs (Intel Xeon).", "Together these used 71 vCPU-minutes."]}}